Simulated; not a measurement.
{"formula": "CaY2F8", "space_group": "Fmm2", "property": "electronic permittivity and Born charges", "method": {"name": "HSE06 perturbation theory, with the ions held, on the structure from r²SCAN", "program": "dft", "known_error": "In our tests of HSE06 on 19 crystals without moments, the electronic permittivity was typically 2% from the measured one, and at worst 35% too low."}, "notes": ["The indices and the reflectance, at normal incidence, hold well below the gap and above the vibrations, and the polarisability is by Clausius and Mossotti's relation. A single permittivity is a mean over directions, and the single index and the reflectance follow from the mean electronic permittivity. The principal indices are listed lowest first, and the birefringence is their spread.", "Tensors have x along a and y in the plane of a and b, and a Born tensor is that of the atom at its site's listed position, with a row for each direction of the field. An element's sites are numbered in the structure's order.", "The structure's stability wasn't tested in HSE06.", "The remaining notes are on the crystal's structure and ground state.", "The gap of a halide in r²SCAN is typically 25 to 35% too narrow, by our tests."], "caution": "The crystal's structure or ground state is in some doubt; see the notes after the results.", "values": {"electronic_permittivity": 2.15, "refractive_index": 1.47, "principal_refractive_indices": [1.454, 1.462, 1.483], "birefringence": 0.029, "reflectance_below_the_gap": 0.036, "electronic_polarisability_Å3_per_formula_unit": 10.6, "electronic_permittivity_tensor": [[2.14, 0, 0], [0, 2.2, 0], [0, 0, 2.12]], "born_charges_e": [{"site": "Ca", "mean": 2.36, "tensor": [[2.22, 0, 0], [0, 2.62, 0], [0, 0, 2.24]]}, {"site": "Y", "mean": 3.63, "tensor": [[3.66, 0, 0], [0, 3.72, 0.07], [0, 0.2, 3.51]]}, {"site": "F1", "mean": -1.2, "tensor": [[-0.65, 0, 0], [0, -1.52, 0], [0, 0, -1.42]]}, {"site": "F2", "mean": -1.17, "tensor": [[-0.79, 0, 0], [0, -1.71, 0], [0, 0, -1.0]]}, {"site": "F3", "mean": -1.22, "tensor": [[-0.73, 0, 0], [0, -0.99, 0.37], [0, 0.4, -1.95]]}, {"site": "F4", "mean": -1.2, "tensor": [[-1.66, -0.03, 0.09], [-0.01, -1.21, 0.1], [0.12, 0.08, -0.73]]}]}, "structure": {"cell": {"a": 7.135, "b": 10.721, "c": 8.369}, "sites": [["Ca", "4a", 0, 0, 0], ["Y", "8c", 0, 0.1791, 0.4068], ["F", "4a", 0, 0, 0.2593], ["F", "4a", 0, 0, 0.5527], ["F", "8c", 0, 0.2281, 0.1462], ["F", "16e", 0.1922, 0.1404, 0.8957]], "relaxed_in": "r²SCAN", "starting_structure": "a calculated one from the Alexandria database"}, "ground_state": {"method": "r²SCAN", "program": "dft", "energy_above_hull_meV_per_atom": 52, "magnetic_order": "none"}, "notes_on_the_results": {"notes": ["The remaining notes are on the crystal's structure and ground state.", "In a separate calculation of its elastic constants at 0 K, a strain lowered the structure's energy, so it came out mechanically unstable. These values are for it undistorted."]}, "run_times": {"this_property": ["HSE06 single point (11 atoms, 16 k-points): 9 s on 16 vCPUs (AMD EPYC).", "HSE06 DFPT permittivity and Born charges with their ground state (11 atoms, 16 k-points, further k-points of its own for the field's response): 23 s on 16 vCPUs (AMD EPYC).", "Together these used 8.5 vCPU-minutes."]}}